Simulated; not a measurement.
{"formula": "Y2Fe2B2CN", "space_group": "P4mm", "property": "orbital make-up of the electronic states", "method": {"name": "r²SCAN, with Löwdin's projections of the states", "program": "our DFT code", "known_error": "In our tests on 61 crystals, our DFT code and VASP agreed within 0.05 eV on a centre and 1 point on a share nine times in ten, but another choice of orbitals often changes a share by 10 to 60% of itself, and typically moves a centre by 0.1 eV, or by 0.3 for an early metal's d and 0.7 for a metal's p."}, "notes": ["Our DFT code projects the states on free atoms' orbitals, made orthogonal by Löwdin's method, and our own script averages over energy, so counts and shares are approximate.", "A shell's centre is the mean energy of the middle 80% of its filled states, over all its element's atoms, and its marks are the means around their 10% and 90% points. Its count includes its share of the bonds, so a formally empty shell has one too.", "What a shell has below the lowest energy that is counted, as in the 2s bands of N, O and F, is left out, so its count can be short.", "Energies are from the Fermi level, and states are counted down to −12 eV. A shell may have gaps between its marks, so its centre is a mean and needn't be a level. Weight in a distant band can pull a mark far out, and the centre too.", "Densities of states are of both spins, and are converged to about 5%, except beside narrow peaks and in dips. Those at the Fermi level are averaged over about 0.1 eV, so beside a steep edge they take in its tail.", "The rest of the states lies in shells that aren't named, such as most elements' outer s, or in no orbital, as between the atoms. Most metals' empty p shells aren't projected on, so their neighbours' counts and shares take in part of that weight.", "The d shell of Y is wide enough to take in part of the neighbours' states, so its weight in the filled states and at the Fermi level can be too high.", "The remaining notes are on the crystal's structure and ground state.", "r²SCAN can give a metal moments that are too large, or that the real one lacks, and can choose the wrong order."], "values": {"filled_shells": {"Y 4d": {"electrons_per_atom": 1.7, "centre_eV": -3.32, "lower_mark_eV": -7.3, "upper_mark_eV": -0.7}, "Fe 3d": {"electrons_per_atom": 6.7, "centre_eV": -2.23, "lower_mark_eV": -4.4, "upper_mark_eV": -0.6}, "B 2p": {"electrons_per_atom": 2.4, "centre_eV": -4.12, "lower_mark_eV": -6.9, "upper_mark_eV": -1.4}, "C 2p": {"electrons_per_atom": 3.3, "centre_eV": -2.93, "lower_mark_eV": -5.4, "upper_mark_eV": -0.8}, "N 2p": {"electrons_per_atom": 4.1, "centre_eV": -4.55, "lower_mark_eV": -6.8, "upper_mark_eV": -1.9}}, "states_at_the_fermi_level_per_eV_per_atom": 0.26, "mean_states_per_eV_per_atom_in_ranges_from_the_fermi_level": {"−1.5 to 0 eV": 0.55, "−0.3 to 0 eV": 0.34, "0 to 0.3 eV": 0.28, "0 to 1.5 eV": 0.32}, "shares_at_the_fermi_level_percent": {"Fe 3d": 48, "Y 4d": 16, "B 2p": 15, "C 2p": 9, "N 2p": 3, "the rest": 9}, "states_at_the_fermi_level_per_eV_per_atom_of_its_element": {"Y 4d": 0.17, "Fe 3d": 0.5, "B 2p": 0.15, "C 2p": 0.18, "N 2p": 0.064}}, "structure": {"cell": {"a": 3.49, "c": 7.918}, "sites": [["Y", "1a", 0, 0, 0], ["Y", "1b", 0.5, 0.5, 0.324], ["Fe", "2c", 0.5, 0, 0.6678], ["B", "1a", 0, 0, 0.491], ["B", "1b", 0.5, 0.5, 0.8389], ["C", "1a", 0, 0, 0.305], ["N", "1b", 0.5, 0.5, 0.0204]], "relaxed_in": "r²SCAN", "starting_structure": "a calculated one from the Open Quantum Materials Database"}, "ground_state": {"method": "r²SCAN", "program": "our DFT code", "energy_above_hull_meV_per_atom": 60, "magnetic_order": "antiferromagnetic"}, "notes_on_the_results": {"notes": ["Within 1.5 eV of the Fermi level the density of states, per eV and atom and averaged over about 0.1 eV, is highest (0.80) at −1.30 eV. Within 1.5 eV of the Fermi level it is lowest (0.22) at +1.00 eV."]}, "run_times": {"this_property": ["Our DFT code, r²SCAN single point with density of states (16 atoms, 300 k-points, 1,805-point k-mesh for the density of states, spin-polarised): 64 s on 16 vCPUs (Intel Xeon)."]}}